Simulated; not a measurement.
{"formula": "AlSbO3", "space_group": "P2_12_12_1", "property": "refractive index and optical absorption", "method": {"name": "r²SCAN+rVV10 by independent particles, moved to HSE06's gap, without excitons, local fields, phonons or spin–orbit coupling", "program": "dft", "known_error": "In our tests on 54 crystals with direct gaps over 1.2 eV, it missed the refractive index measured below the gap by 3% on average, while Abbe numbers were about a quarter too high, and absorption near the edge was often only half the measured."}, "notes": ["Local fields would lower the index and the absorption most for light polarised perpendicular to its layers. In our tests on four layered semiconductors, that index less the one within the layers was 0.2 to 0.6 too high, so a large birefringence may be half the real one, and a small one many times too small or of the wrong sign. If p, d or f levels of Sb form a band edge, spin–orbit coupling mixes them, which can shrink the spread between polarisations.", "Coordinates of k are in the reciprocal axes of the conventional cell.", "The remaining notes are on the crystal's structure and ground state.", "The gap in r²SCAN+rVV10 is typically 20 to 30% too narrow, by our tests."], "caution": "The crystal's structure or ground state is in some doubt; see the notes after the results.", "values": {"refractive_index_at_long_wavelengths": 1.85, "electronic_permittivity": 3.41, "refractive_index_at_589_nm": 1.89, "refractive_index_at_589_nm_by_polarisation": {"along a": 1.89, "along b": 1.93, "along c": 1.84}, "birefringence_at_long_wavelengths": 0.077, "birefringence_at_589_nm": 0.088, "abbe_number": 30, "onset_of_direct_absorption_at_1_per_μm_eV": 5.25, "onset_above_band_gap_eV": 0.06, "onset_of_direct_absorption_at_10_per_μm_eV": 5.35, "direct_absorption_at_589_nm_per_μm": 0, "efficiency_of_an_ideal_solar_cell_0.5_μm_thick_by_direct_absorption_percent": 0.0}, "structure": {"cell": {"a": 5.025, "b": 5.39, "c": 11.163}, "sites": [["Al", "4a", 0.2439, 0.0819, 0.4885], ["Sb", "4a", 0.2455, 0.4346, 0.191], ["O", "4a", 0.0943, 0.651, 0.0495], ["O", "4a", 0.1058, 0.9607, 0.8482], ["O", "4a", 0.234, 0.1518, 0.0906]], "relaxed_in": "r²SCAN+rVV10", "starting_structure": "a calculated one from the Alexandria database"}, "ground_state": {"method": "r²SCAN+rVV10", "program": "dft", "energy_above_hull_meV_per_atom": 117, "magnetic_order": "none"}, "notes_on_the_results": {"notes": ["Every transition is moved up by 0.83 eV, which makes the least direct gap 5.25 eV, as in HSE06. The band gap in HSE06 is 5.19 eV, and without phonons nothing is absorbed between the two.", "The transition across r²SCAN+rVV10's least direct gap, at the zone-boundary point k = (0.5, 0.5, 0), is allowed: its Kane energy 2|p|²/m is 1.43 eV, as a mean over polarisations (1.5 along a, 2.8 along b and 0.00 along c). Several states lie at each end, and the Kane energy is summed over those at one end.", "Some polarisation reaches 1 per μm at 5.25 eV, and at 5.37 eV all of them do, a spread of 0.12 eV. By axis, it is first reached at 5.25 eV along a, 5.25 eV along b and 5.37 eV along c.", "Up to 12 eV, the mean ε₂, smoothed by 0.1 eV, has peaks of 4.8 at 6.4 eV, 3.9 at 7.5 eV and 2.5 at 11.1 eV.", "The onsets share the error of HSE06's gap. In our tests on crystals other than halides to which it gave 4 to 6 eV, HSE06 missed 14 measured band gaps by 0.4 eV on average, nearly always too narrow, and 28 edges of absorption by as much, either way.", "The remaining notes are on the crystal's structure and ground state.", "Another structure of this formula, one from Alexandria in space group R-3, lies 116 meV per atom below the crystal."]}, "run_times": {"this_property": ["HSE06 single point with band energies (20 atoms, 18 k-points, bands at 7 k-points): 49 s on 16 vCPUs (Intel Xeon).", "r²SCAN+rVV10 single point with independent-particle optics (20 atoms, 60 k-points, 30-point k-mesh for the optics, 136 bands, k·p interpolation between the k-points): 93 s on 4 vCPUs (Intel Xeon).", "r²SCAN+rVV10 single point with independent-particle optics (20 atoms, 60 k-points, 1 k-point for the optics, 36 empty bands): 75 s on 4 vCPUs (Intel Xeon).", "Together these used 24 vCPU-minutes."]}}